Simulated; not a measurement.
{"formula": "TiNbGe2Sb2", "space_group": "P4mm", "property": "electric field gradients and quadrupole couplings", "method": {"name": "r²SCAN", "program": "dft", "known_error": "In our tests on 74 crystals, 83 quadrupole couplings of various elements lay typically 10% from the measured ones, and within 25% four times in five, though small ones can be far off."}, "notes": ["The gradients are for atoms at rest. Vzz is the tensor's principal value of largest size. A coupling is the size of eQVzz/h, for the isotope's tabulated quadrupole moment Q (Stone, IAEA, INDC(NDS)-0833, 2021). A site's number counts its element's sites in the structure's order.", "Spin–orbit coupling is left out, which can move the gradients at and beside Sb. In our tests it moved some heavy elements' by next to nothing, and Bi's in Bi₂Se₃ by over half."], "caution": "Some of these results are doubtful; see the notes after them.", "structure": {"cell": {"a": 3.712, "c": 8.252}, "sites": [["Ti", "1a", 0, 0, 0], ["Nb", "1b", 0.5, 0.5, 0.4923], ["Ge", "2c", 0.5, 0, 0.2441], ["Sb", "1a", 0, 0, 0.6364], ["Sb", "1b", 0.5, 0.5, 0.8649]], "relaxed_in": "r²SCAN", "starting_structure": "a calculated one from the Open Quantum Materials Database"}, "values": {"sites": {"Ti": {"Vzz_1e21_V_per_m2": -2.3, "asymmetry": 0.0, "isotope": "49Ti", "quadrupole_coupling_size_MHz": 13.7, "highest_NQR_line_MHz": 2.94}, "Nb": {"Vzz_1e21_V_per_m2": -5.3, "asymmetry": 0.0, "isotope": "93Nb", "quadrupole_coupling_size_MHz": 41.0, "highest_NQR_line_MHz": 6.83}, "Ge": {"Vzz_1e21_V_per_m2": -13.5, "asymmetry": 0.08, "isotope": "73Ge", "quadrupole_coupling_size_MHz": 64.0, "highest_NQR_line_MHz": 10.7}, "Sb1": {"Vzz_1e21_V_per_m2": 1.05, "asymmetry": 0.0, "Vzz_axis": "along c (towards a neighbouring Ti)", "isotope": "121Sb", "quadrupole_coupling_size_MHz": 13.8, "highest_NQR_line_MHz": 4.13}, "Sb2": {"Vzz_1e21_V_per_m2": 11.5, "asymmetry": 0.0, "Vzz_axis": "along c (towards a neighbouring Nb)", "isotope": "121Sb", "quadrupole_coupling_size_MHz": 150, "highest_NQR_line_MHz": 45.1}}}, "ground_state": {"method": "r²SCAN", "program": "dft", "energy_above_hull_meV_per_atom": 0, "magnetic_order": "none"}, "notes_on_the_results": {"notes": ["By Löwdin's projections, Sb1's p orbital along the axis of Vzz holds 1.13 electrons, and the two across it 1.11 each on average; Sb2's p orbital along the axis of Vzz holds 1.09 electrons, and the two across it 1.19 each on average. These counts move charge from anions to cations, so they compare only between sites with like neighbours, and to about 0.03 electron. In our tests an imbalance of under 0.2 electron followed the gradient poorly.", "At Ti, Nb and Ge, a coarser mesh of k-points may change the gradient by up to a quarter, or by 0.04 × 10²¹ V/m² where it is small."]}, "run_times": {"this_property": ["r²SCAN single point with electric field gradients (6 atoms, 3,388 k-points): 19 s on 16 vCPUs (AMD EPYC).", "r²SCAN single point with electric field gradients (6 atoms, 1,620 k-points): 30 s on 4 vCPUs (AMD EPYC).", "r²SCAN single point (6 atoms, 768 k-points): 27 s on 4 vCPUs (AMD EPYC).", "Together these used 8.9 vCPU-minutes."]}}